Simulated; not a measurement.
{"formula": "Mg2Au3Al5", "space_group": "Cmc2_1", "property": "relaxed structure and formation energy", "method": {"name": "r²SCAN", "program": "our DFT code", "known_error": "On alloys and other crystals with few anions or none in our tests, it missed measured formation enthalpies by 0.05 eV per atom and volumes by 1.5% on average. Its competing phases and elements may have used any of our builds. Put on one zero, their energies agreed within 0.13 meV per atom in nine of ten, but about one magnetic run in fifty ended in another state."}, "notes": ["A learned potential took the relaxation's first steps, and DFT finished it. No distortion of lower symmetry was looked for, except any that an order of spins or orbitals brings, so the crystal may be unstable against one.", "The values with spin–orbit coupling rest on a further run, with no atom moved. All the others leave it out. In our tests on six compounds, our DFT code and VASP differed by 0.01 eV per atom on average in the coupling's effect on the formation energy.", "The hull is built from a list of measured and predicted phases of these elements, in the same method. Most of those were relaxed by a learned potential and then loosely by DFT, which in a few left the potential's cell as it was.", "In our tests the cohesive energies of 22 transition metals missed by 0.4 eV per atom on average, and a compound carries its elements' errors in proportion.", "The states at the Fermi level are averaged over about 0.1 eV.", "A label such as Mg1 counts that element's sites, in the structure's order.", "The formation energy is relative to hcp Mg, fcc Au and fcc Al.", "Our list of phases has no other structure of this formula, so none was compared."], "values": {"formation_energy_eV_per_atom": -0.386, "energy_above_hull_meV_per_atom": 75, "cohesive_energy_eV_per_atom": 3.55, "band_gap_eV": 0.0, "states_at_fermi_level_per_eV_per_atom": 0.25, "unenhanced_sommerfeld_coefficient_mJ_per_K2_per_mol_of_atoms": 0.59, "density_g_per_cm3": 7.2, "volume_Å3_per_atom": 17.86, "magnetic_order": "none", "formation_energy_with_spin_orbit_eV_per_atom": -0.417, "band_gap_with_spin_orbit_eV": 0.0, "states_at_fermi_level_with_spin_orbit_per_eV_per_atom": 0.25, "dimensions_of_bonding": 3, "is_polar": true, "nearest_neighbours_Å": {"Au–Al": 2.54, "Mg–Au": 2.72}, "neighbours": {"Mg1": "5 Au (1 at 2.72, 2 at 2.90 and 2 at 3.07 Å) and 8 Al at 3.01 to 3.42 Å", "Mg2": "4 Au (2 at 2.84 and 2 at 2.94 Å) and 10 Al at 2.98 to 3.26 Å", "Au1": "6 Al at 2.54 to 2.75 Å and 3 Mg (1 at 2.72 and 2 at 2.84 Å)", "Au2": "7 Al at 2.57 to 2.74 Å and 2 Mg at 2.94 Å", "Au3": "5 Al at 2.58 to 2.71 Å and 4 Mg (2 at 2.90 and 2 at 3.07 Å)", "Al1": "3 Au (2 at 2.61 and 1 at 2.75 Å), 3 Al (1 at 2.63 and 2 at 2.90 Å) and 4 Mg (1 at 3.03, 2 at 3.22 and 1 at 3.42 Å)", "Al2": "3 Au (2 at 2.58 and 1 at 2.66 Å), 4 Al (1 at 2.63, 1 at 2.83 and 2 at 3.02 Å) and 3 Mg (2 at 3.01 and 1 at 3.18 Å)", "Al3": "4 Au (1 at 2.54 and 3 at 2.57 Å), 5 Al (1 at 2.83, 2 at 2.99 and 2 at 3.02 Å) and 3 Mg (1 at 3.01 and 2 at 3.14 Å)", "Al4": "4 Au (1 at 2.64 and 3 at 2.74 Å), 3 Al (2 at 2.99 and 1 at 3.20 Å) and 3 Mg (2 at 3.20 and 1 at 3.26 Å)", "Al5": "4 Au (1 at 2.58, 2 at 2.66 and 1 at 2.71 Å), 3 Al (2 at 2.90 and 1 at 3.20 Å) and 5 Mg (1 at 2.98, 2 at 3.01 and 2 at 3.35 Å)"}, "shortest_distances_of_other_pairs_Å": {"Mg–Mg": 3.77, "Au–Au": 3.83}, "lowest_mixture_of_other_formulas": [{"formula": "MgAuAl2", "space_group": "Cmcm", "share_of_atoms": 0.4, "formation_energy_eV_per_atom": -0.399, "structure_is_by_analogy": true}, {"formula": "AuAl2", "space_group": "Fm-3m", "share_of_atoms": 0.3, "formation_energy_eV_per_atom": -0.483, "structure_is_from": "the Materials Project"}, {"formula": "MgAuAl", "space_group": "Pnma", "share_of_atoms": 0.3, "formation_energy_eV_per_atom": -0.521, "structure_is_by_analogy": true}], "energy_above_that_mixture_meV_per_atom": 75}, "structure": {"cell": {"a": 4.103, "b": 24.182, "c": 7.2}, "sites": [["Mg", "4a", 0, 0.0232, 0], ["Mg", "4a", 0, 0.3208, 0.1166], ["Au", "4a", 0, 0.1145, 0.7804], ["Au", "4a", 0, 0.2662, 0.6292], ["Au", "4a", 0, 0.4567, 0.7758], ["Al", "4a", 0, 0.0986, 0.4019], ["Al", "4a", 0, 0.2047, 0.323], ["Al", "4a", 0, 0.2094, 0.9309], ["Al", "4a", 0, 0.3757, 0.5304], ["Al", "4a", 0, 0.4435, 0.1494]], "relaxed_in": "r²SCAN", "before_relaxation": {"source": "a calculated one from the Alexandria database", "space_group": "Cmc2_1", "cell": {"a": 4.143, "b": 24.39, "c": 7.24}, "sites": [["Mg", "4a", 0, 0.0232, 0], ["Mg", "4a", 0, 0.3206, 0.1168], ["Au", "4a", 0, 0.1146, 0.7796], ["Au", "4a", 0, 0.2655, 0.6266], ["Au", "4a", 0, 0.4579, 0.7783], ["Al", "4a", 0, 0.0986, 0.3969], ["Al", "4a", 0, 0.2038, 0.3198], ["Al", "4a", 0, 0.2093, 0.9304], ["Al", "4a", 0, 0.3757, 0.5357], ["Al", "4a", 0, 0.4428, 0.1503]]}}, "notes_on_the_results": {"notes": ["No lower state came from starting with parallel spins."]}, "run_times": {"relaxation_and_ground_state": ["The learned potential PET-MAD, first guess at the structure, which DFT may not use (20 atoms): 12 s on 4 vCPUs (AMD EPYC).", "Our DFT code, r²SCAN single point (20 atoms, 36 k-points, spin-polarised): 57 s on 4 vCPUs (Intel Xeon).", "Our DFT code, r²SCAN single point, 4 runs (20 atoms): from 18 s (135 k-points, light settings) to 32 s (288 k-points) on 16 vCPUs (Intel Xeon), summing to 93 s.", "Our DFT code, r²SCAN relaxation, 2 runs (20 atoms): 18 s (120 k-points, 6 steps) and 37 s (288 k-points, 5 steps) on 16 vCPUs.", "Our DFT code, r²SCAN single point with band energies (20 atoms, 120 k-points, bands at 168 k-points): 28 s on 16 vCPUs (AMD EPYC).", "Our DFT code, r²SCAN single point with density of states (20 atoms, 80 k-points, 640-point k-mesh for the density of states): 15 s on 16 vCPUs (AMD EPYC).", "Our DFT code, r²SCAN+SOC single point with density of states (20 atoms, 80 k-points, 640-point k-mesh for the density of states): 2.4 min on 16 vCPUs (Intel Xeon).", "Together these used 94 vCPU-minutes."]}}